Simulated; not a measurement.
{"material": "amorphous As₇Ge₇S₄₃Te₄₃", "nominal_atomic_percent": {"As": 7.0, "Ge": 7.0, "S": 43.0, "Te": 43.0}, "how_its_cells_were_made": "A learned potential (a NEP) cooled 6 melts of about 100 atoms (starting temperature 1200 K) at 0.7 K/ps, under 0.3 GPa, and another, PET-MAD, annealed them. VASP, in r²SCAN+rVV10 without spin, then relaxed each glass's atoms and volume at 0 K. The melts were cooled under a load, which was chosen to bring six trial glasses near their measured densities. So fast a quench leaves more disorder than a real glass has, and the composition may really crystallise or unmix.", "cell": "Number 3 of 6. One cell's values scatter about the glass's.", "atoms_in_the_cell": {"As": 6, "Ge": 7, "S": 42, "Te": 42}, "structure": {"method": "A learned potential's quench, last relaxed in r²SCAN+rVV10 by our DFT code.", "cubic_cell_side_angstrom": 14.446, "positions_angstrom": {"As": [[13.0, 9.43, 13.66], [7.31, 0.9, 3.12], [7.46, 6.27, 13.29], [3.29, 12.88, 14.39], [10.61, 14.32, 8.73], [11.64, 0.15, 13.67]], "Ge": [[8.84, 1.87, 12.42], [3.91, 0.52, 2.79], [3.91, 14.03, 11.61], [7.52, 3.38, 0.82], [6.91, 0.32, 10.05], [8.89, 2.89, 9.07], [4.44, 12.97, 8.48]], "S": [[12.43, 13.99, 9.94], [0.06, 6.94, 8.68], [7.96, 13.31, 5.79], [4.87, 12.37, 12.75], [0.35, 10.61, 12.81], [10.89, 2.26, 13.14], [4.63, 0.34, 7.17], [9.17, 10.98, 3.68], [4.97, 13.82, 1.21], [13.94, 12.39, 12.33], [5.21, 1.33, 11.07], [8.21, 3.54, 11.1], [14.06, 7.76, 0.37], [5.53, 4.36, 0.91], [2.82, 3.72, 12.31], [10.97, 2.17, 8.88], [5.61, 4.92, 13.38], [6.28, 12.78, 4.92], [8.72, 14.37, 11.32], [13.1, 8.03, 2.16], [8.75, 4.88, 8.09], [7.47, 1.42, 8.19], [5.37, 1.83, 3.88], [4.45, 10.97, 7.53], [7.98, 9.74, 6.59], [8.37, 2.89, 2.82], [8.63, 0.7, 4.95], [2.47, 0.19, 13.18], [1.56, 4.73, 13.45], [3.05, 13.38, 4.13], [0.13, 1.46, 8.03], [2.45, 1.89, 1.84], [9.82, 9.36, 12.94], [13.94, 4.34, 12.75], [8.92, 4.85, 14.32], [7.32, 1.54, 14.02], [2.92, 9.24, 10.47], [6.42, 12.68, 9.51], [10.53, 14.13, 1.17], [10.05, 11.39, 8.97], [2.73, 13.27, 9.88], [7.08, 7.54, 0.65]], "Te": [[5.0, 4.25, 7.22], [3.53, 5.24, 10.35], [11.13, 6.65, 1.47], [12.19, 11.57, 10.56], [8.15, 10.64, 11.8], [8.76, 12.71, 0.29], [2.85, 5.85, 3.67], [10.37, 10.54, 6.76], [14.08, 12.34, 6.57], [7.89, 8.03, 8.27], [1.63, 2.98, 4.08], [10.89, 4.48, 5.14], [4.23, 6.89, 7.46], [0.99, 10.08, 9.24], [3.43, 8.71, 3.19], [3.2, 8.01, 0.24], [5.94, 8.73, 4.46], [9.67, 6.61, 3.71], [13.22, 1.79, 6.01], [9.53, 10.12, 0.87], [13.6, 1.47, 0.4], [6.96, 11.0, 3.09], [2.2, 7.32, 11.76], [6.51, 8.88, 10.49], [14.17, 4.59, 2.88], [0.32, 13.85, 1.87], [11.89, 3.0, 2.97], [12.87, 11.8, 1.74], [11.34, 6.18, 10.84], [0.72, 10.62, 2.75], [1.69, 6.52, 6.2], [13.17, 4.98, 8.88], [1.12, 3.72, 7.13], [11.7, 13.87, 6.09], [2.21, 10.4, 6.71], [12.99, 8.37, 11.19], [2.46, 0.16, 6.14], [7.52, 4.41, 6.06], [5.59, 9.14, 14.05], [13.67, 9.95, 5.23], [14.15, 3.04, 10.81], [12.05, 8.47, 7.43]]}}, "density": {"method": "The volume that VASP's r²SCAN+rVV10 gave after the learned potential's quench.", "known_error": "It was about 4% under the measured density in 32 chalcogenide glasses and films.", "g_per_cm3": 4.22}, "thermal_conductivity": {"method": "Calculated by the harmonic theory of Allen and Feldman, in r²SCAN+rVV10 without spin, by our plane-wave PAW DFT code. That relaxed the cell's atoms again at its volume, to 0.003 eV/Å, and found its force constants by perturbation theory, at 300 eV and Γ. They were interpolated to 4×4×4 wavevectors, with the long-ranged forces of the Born charges. A mode's diffusivity sums its couplings to the others by the heat flux, and we gave that sum's delta function a Gaussian's standard deviation of 0.42 meV, which is four spacings of the lower half of the modes. The modes have Bose–Einstein statistics, and the structure is frozen at every temperature. Anharmonicity, the long free paths of sound waves, any electrons' heat and a film's interfaces are left out.", "known_error": "It usually reads low, and it failed its check on changes. For about 35 chalcogenide glasses and films at room temperature, it gave a median of about 0.75 of the measured value, and 0.6 to 1.15 for eight in ten. Most bulk selenides read about 0.7, as did Ge₂Sb₂Te₅, the best-measured film, while one laboratory's films and two Te-rich glasses mostly read high. It followed the changes among bulk Ge–Ga–Se glasses, but among like tellurides it did worse than assuming none. Other temperatures are unchecked, and many such glasses soften or crystallise below 600 K.", "at_300_k_w_per_m_k": 0.137, "along_x_y_and_z_at_300_k_w_per_m_k": [0.136, 0.116, 0.16], "by_temperature_w_per_m_k": {"100 K": 0.125, "150 K": 0.132, "200 K": 0.135, "250 K": 0.136, "300 K": 0.137, "400 K": 0.138, "500 K": 0.139, "600 K": 0.139}}, "dielectric_response": {"method": "Perturbation theory in r²SCAN+rVV10 by our DFT code, on one shifted k-point, with the ions' part from the harmonic modes at Γ. One soft mode can dominate that part in a cell.", "known_error": "These weren't checked against measurements, and defect levels in a quenched cell's gap can inflate them. In 99 chalcogenide cells the electronic constant was a median 6% above that of a method in VASP, and the static one 9%. In this cell, the program warned that the k-points may be too few for this response.", "electronic_dielectric_constant": 10.5, "static_dielectric_constant": 20.9, "mean_born_charges_e": {"As": 2.2, "Ge": 2.93, "S": -1.31, "Te": 0.5}}, "run_times": ["r²SCAN+rVV10 relaxation, perturbation theory with a field and Allen–Feldman sums in our DFT code (97 atoms): 839 s on 16 vCPUs (AMD EPYC)."]}